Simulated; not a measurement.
{"formula": "BaCr3(BO3)4", "space_group": "R32", "property": "magnetic moments under pressure", "method": {"name": "r²SCAN+U (U = 1 eV on Cr), from cells of slightly less and more volume with the shape and atoms relaxed, at 0 K", "program": "dft", "known_error": "In our tests of r²SCAN on three strongly magnetic metals, the net moment's fall with pressure was within 12% of the measured one in two of them, but three times too small in YFe₂, and in 29 crystals whose d ln m/d ln V was 1 or more, another meta-GGA found no magnetic order in half, and typically differed by a factor of two in the rest."}, "notes": ["The remaining notes are on the crystal's structure and ground state.", "r²SCAN+U can choose the wrong magnetic order, or give one to a crystal that really has none."], "caution": "The crystal's structure or ground state is in some doubt; see the notes after the results.", "structure": {"cell": {"a": 9.566, "c": 7.734}, "sites": [["Ba", "3a", 0, 0, 0], ["Cr", "9d", 0.5563, 0, 0], ["B", "3b", 0, 0, 0.5], ["B", "9e", 0.4394, 0, 0.5], ["O", "9e", 0.5862, 0, 0.5], ["O", "9e", 0.8542, 0, 0.5], ["O", "18f", 0.0298, 0.2234, 0.2064]], "relaxed_in": "r²SCAN+U (U = 1 eV on Cr)", "starting_structure": "a calculated one from the Alexandria database"}, "values": {"log_moment_slope_with_log_volume": 0.44, "hydrostatic_bulk_modulus_GPa": 157}, "ground_state": {"method": "r²SCAN+U", "program": "dft", "energy_above_hull_meV_per_atom": 92, "magnetic_order": "ferromagnetic"}, "notes_on_the_results": {"notes": ["With 2% less and more volume (steps of 0.02 in ln V), and the shape and atoms relaxed, in the same magnetic order, the pressure changes by +3.29 and −2.99 GPa, which is a bulk modulus of 157 GPa. Each 1% of volume changes a by 0.18% and c by 0.65%.", "The integral of the spin density's size, which is 0.44 μB per atom, changes by −0.83% when squeezed and by +0.92% when stretched, so d ln m/d ln V is 0.44. The net moment doesn't change.", "The remaining notes are on the crystal's structure and ground state.", "The ground state's Fermi level lies about 0.3 eV below a gap of about 2.5 eV, with 1 hole between them for every 20 atoms. A functional without exact exchange, or a high symmetry, can spread out a carrier that the real crystal traps.", "The crystal comes out as a metal with its U, which suits insulators: a U favours moments, and an order of charges or orbitals that would open a gap can be missed."]}, "run_times": {"this_property": ["r²SCAN+U relaxation in a fixed cell, 5 runs (20 atoms, 8×8×8 k-mesh, spin-polarised): from 31 s (2 steps) to 2.7 min (4 steps) on 16 vCPUs, summing to 7.4 min."]}}